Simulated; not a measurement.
{"formula": "CdZn2Cl6", "space_group": "C2/c", "property": "relaxed structure and formation energy", "method": {"name": "r²SCAN+rVV10", "program": "dft", "known_error": "On crystals of molecules or chains in our tests, it missed measured formation enthalpies by 0.07 eV per atom and volumes by 3% on average. Its competing phases and elements may have used any of our builds. Put on one zero, their energies agreed within 0.13 meV per atom in nine of ten, but about one magnetic run in fifty ended in another state."}, "notes": ["A learned potential took the relaxation's first steps, and DFT finished it. No distortion of lower symmetry was looked for, except any that an order of spins or orbitals brings, so the crystal may be unstable against one.", "The hull is built from a list of measured and predicted phases of these elements, in the same method. Most of those were relaxed by a learned potential and then loosely by DFT, which in a few left the potential's cell as it was.", "A label such as Cl1 counts that element's sites, in the structure's order.", "The formation energy is relative to hcp Cd, hcp Zn and Cl₂ molecules.", "Our list of phases has no other structure of this formula, so none was compared.", "The gap of a halide in r²SCAN+rVV10 is typically 25 to 35% too narrow, by our tests."], "values": {"formation_energy_eV_per_atom": -1.384, "energy_above_hull_meV_per_atom": 42, "cohesive_energy_eV_per_atom": 2.78, "band_gap_eV": 4.25, "gap_is_direct": false, "least_direct_gap_eV": 4.28, "density_g_per_cm3": 3.22, "volume_Å3_per_atom": 26.11, "magnetic_order": "none", "dimensions_of_bonding": 1, "is_polar": false, "nearest_neighbours_Å": {"Zn–Cl": 2.24, "Cd–Cl": 2.55}, "neighbours": {"Cd": "6 Cl (2 at 2.55 and 4 at 2.72 Å) [CdCl₆ octahedron, angles 80 to 120°]", "Zn": "4 Cl at 2.24 to 2.32 Å [ZnCl₄ tetrahedron, angles 97 to 120°]", "Cl1": "1 Zn at 2.32 Å and 2 Cd at 2.72 Å", "Cl2": "2 Zn at 2.24 and 2.27 Å (106° apart)", "Cl3": "1 Zn at 2.26 Å and 1 Cd at 2.55 Å (Zn–Cl–Cd 91°)"}, "shortest_distances_of_other_pairs_Å": {"Cd–Zn": 3.42, "Zn–Zn": 3.61}, "lowest_mixture_of_other_formulas": [{"formula": "ZnCl2", "space_group": "P4_2/nmc", "share_of_atoms": 0.667, "formation_energy_eV_per_atom": -1.424, "structure_is_from": "the Materials Project"}, {"formula": "CdCl2", "space_group": "R-3m", "share_of_atoms": 0.333, "formation_energy_eV_per_atom": -1.429, "structure_is_from": "the Materials Project"}], "energy_above_that_mixture_meV_per_atom": 42}, "structure": {"cell": {"a": 12.921, "b": 10.903, "c": 7.086, "beta": 109.69}, "sites": [["Cd", "4e", 0, 0.0896, 0.25], ["Zn", "8f", 0.2566, 0.0311, 0.2315], ["Cl", "8f", 0.1078, 0.1012, 0.6521], ["Cl", "8f", 0.1318, 0.497, 0.9481], ["Cl", "8f", 0.1597, 0.2072, 0.2027]], "relaxed_in": "r²SCAN+rVV10", "before_relaxation": {"source": "a calculated one from the Alexandria database", "space_group": "C2/c", "cell": {"a": 13.362, "b": 12.206, "c": 7.235, "beta": 108.21}, "sites": [["Cd", "4e", 0, 0.0829, 0.25], ["Zn", "8f", 0.2495, 0.0317, 0.2241], ["Cl", "8f", 0.1056, 0.0883, 0.6461], ["Cl", "8f", 0.1446, 0.4872, 0.9664], ["Cl", "8f", 0.1577, 0.1913, 0.2112]]}}, "notes_on_the_results": {"notes": ["Through its 6 Cl, Cd shares edges with 2 Cd and 2 Zn, and corners with 2 Zn. Through its 4 Cl, Zn shares an edge with 1 Cd, and corners with 1 Cd and 2 Zn (Zn–Cl–Zn 106°).", "The strongest bonds, judged by their lengths, form chains, and the shortest contact between those is Cl–Cl at 3.52 Å.", "No moments survive from a start with parallel spins.", "The band gap is indirect, from the zone-boundary point k = (1, 0, 0) to Γ. The least direct gap lies at Γ. Here k is in the reciprocal axes of the conventional cell."]}, "run_times": {"relaxation_and_ground_state": ["The learned potential PET-MAD, first guess at the structure, which DFT may not use (18 atoms): 12 s on 4 vCPUs (Intel Xeon).", "r²SCAN+rVV10 single point (18 atoms, 24 k-points, spin-polarised): 11 s on 16 vCPUs (Intel Xeon).", "r²SCAN+rVV10 relaxation, 2 runs (18 atoms): 20 s (105 k-points, 2 steps) and 26 s (24 k-points, 8 steps) on 16 vCPUs (Intel Xeon).", "r²SCAN+rVV10 single point with band energies, 2 runs (18 atoms, 24 k-points): 7 s (bands at 10 k-points) and 13 s (bands at 68 k-points) on 16 vCPUs (Intel Xeon).", "Together these used 21 vCPU-minutes."]}}